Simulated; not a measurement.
{"material": "amorphous Ta₄₇Lu₂₇Hf₂₆ oxide", "nominal_atomic_percent": {"Hf": 8.39, "Lu": 8.71, "O": 67.74, "Ta": 15.16}, "how_its_cells_were_made": "The learned potential PET-MAD-S 1.6 cooled 6 melts of about 100 atoms (starting temperature 4400 to 4500 K) at 98 to 99 K/ps, with its pressure corrected to DFT's, to 45% of their starting temperature, and then to 300 K in a few ps. VASP, in r²SCAN+rVV10 without spin, then relaxed each glass's atoms and volume at 0 K. Springs kept the hot anions from pairing. So fast a quench leaves more disorder than a real glass has, and the composition may really crystallise or unmix.", "cell": "Number 1 of 6. One cell's values scatter about the glass's.", "atoms_in_the_cell": {"Hf": 8, "Lu": 9, "O": 67, "Ta": 15}, "structure": {"method": "A learned potential's quench, last relaxed in r²SCAN+rVV10 by our DFT code.", "cubic_cell_side_angstrom": 10.96, "positions_angstrom": {"Hf": [[7.5, 8.75, 8.67], [4.32, 9.63, 7.86], [2.87, 2.9, 10.15], [10.31, 3.93, 9.2], [8.74, 0.81, 8.56], [9.44, 6.74, 2.93], [8.52, 3.39, 5.9], [10.96, 1.47, 0.39]], "Lu": [[8.93, 9.49, 0.73], [6.16, 0.99, 10.65], [9.32, 9.27, 5.67], [10.72, 3.73, 3.32], [2.33, 6.8, 8.99], [3.23, 0.35, 1.35], [10.16, 6.09, 6.61], [5.25, 1.79, 7.48], [1.42, 7.77, 2.05]], "O": [[5.34, 7.69, 1.45], [7.2, 10.27, 2.02], [2.1, 1.91, 6.09], [4.14, 3.47, 6.29], [1.33, 6.72, 0.01], [1.69, 5.19, 6.1], [9.58, 0.35, 1.89], [3.35, 2.29, 8.36], [0.57, 8.4, 9.16], [3.08, 6.25, 2.39], [6.04, 5.83, 6.48], [10.36, 2.81, 1.57], [0.1, 8.07, 6.36], [5.49, 3.54, 3.52], [0.38, 6.05, 3.17], [3.05, 9.1, 9.53], [8.8, 4.98, 2.45], [6.24, 0.76, 4.19], [9.04, 4.38, 7.64], [8.84, 7.98, 9.95], [10.96, 0.31, 8.11], [10.3, 7.7, 1.17], [7.05, 1.81, 8.76], [2.69, 4.65, 8.72], [7.82, 10.45, 9.99], [5.62, 8.59, 9.44], [8.32, 7.43, 7.2], [10.95, 9.14, 3.25], [5.06, 0.14, 8.89], [2.81, 9.12, 1.14], [7.15, 2.16, 1.66], [10.64, 10.43, 10.55], [6.56, 2.99, 6.23], [9.99, 4.53, 5.19], [0.29, 10.47, 5.51], [0.92, 3.13, 10.38], [7.21, 9.07, 4.69], [3.66, 1.25, 3.24], [3.56, 4.31, 0.46], [5.96, 8.55, 6.97], [4.8, 9.61, 3.25], [8.42, 2.58, 3.82], [2.01, 7.61, 4.43], [6.08, 6.98, 4.03], [4.02, 6.71, 10.5], [0.2, 5.9, 8.61], [9.02, 10.9, 4.25], [1.16, 0.6, 2.06], [4.68, 0.08, 6.33], [4.04, 5.5, 4.72], [2.7, 10.1, 4.78], [1.87, 3.93, 3.59], [9.69, 5.25, 10.58], [8.0, 7.92, 2.12], [0.55, 3.05, 7.6], [2.2, 10.24, 7.5], [6.17, 5.01, 1.45], [4.27, 1.84, 0.18], [5.07, 10.33, 0.56], [3.01, 7.9, 7.07], [1.93, 0.71, 10.41], [8.39, 10.08, 7.44], [9.35, 1.7, 6.7], [9.59, 2.11, 9.86], [0.02, 1.76, 4.47], [8.9, 7.16, 4.84], [7.37, 4.72, 4.55]], "Ta": [[1.8, 8.81, 5.9], [10.87, 0.05, 3.38], [5.51, 4.39, 5.25], [0.38, 1.3, 6.37], [6.4, 8.54, 3.0], [1.2, 10.19, 9.25], [4.38, 8.69, 0.04], [7.18, 3.88, 2.67], [4.41, 5.74, 1.15], [4.34, 0.06, 4.4], [10.5, 6.91, 10.3], [6.89, 7.36, 5.81], [7.73, 0.83, 3.11], [2.39, 3.64, 7.1], [2.26, 5.59, 4.21]]}}, "density": {"method": "The volume that VASP's r²SCAN+rVV10 gave after the learned potential's quench.", "known_error": "It was 4% from the measured density (root mean square) in 45 oxide glasses and dense films.", "g_per_cm3": 8.56}, "thermal_conductivity": {"method": "Calculated by the harmonic theory of Allen and Feldman, in r²SCAN+rVV10 without spin, by our plane-wave PAW DFT code. That relaxed the cell's atoms again at its volume, to 0.003 eV/Å, and found its force constants by perturbation theory, at 500 eV and Γ. They were interpolated to 4×4×4 wavevectors, with the long-ranged forces of the Born charges. A mode's diffusivity sums its couplings to the others by the heat flux, and we gave that sum's delta function a Gaussian's standard deviation of 1.1 meV, which is four spacings of the lower half of the modes. The modes have Bose–Einstein statistics, and the structure is frozen at every temperature. Anharmonicity, the long free paths of sound waves, any electrons' heat and a film's interfaces are left out.", "known_error": "It usually reads low, and it failed its check on films. For about 55 bulk oxide glasses at room temperature, it gave a median 0.8 of the measured value, and 0.65 to 1.1 for eight in ten. About a quarter of those were measured as diffusivities, which we multiplied by our own heat capacities. For 19 oxide and nitride films the median was 0.8 too, but that range was 0.5 to 1.6, and it predicted the changes between one laboratory's films no better than assuming none. In–Zn and In–Ga–Zn oxides read 0.45 to 0.75, and no oxide of Hf or Zr could be checked. Other temperatures are nearly unchecked, and the cold values can be much lower still, as Si₃N₄'s was at 100 K.", "at_300_k_w_per_m_k": 0.705, "along_x_y_and_z_at_300_k_w_per_m_k": [0.714, 0.685, 0.717], "by_temperature_w_per_m_k": {"100 K": 0.354, "150 K": 0.482, "200 K": 0.58, "250 K": 0.653, "300 K": 0.705, "400 K": 0.772, "500 K": 0.81, "600 K": 0.833}}, "dielectric_response": {"method": "Perturbation theory in r²SCAN+rVV10 by our DFT code, on a shifted 2×2×2 mesh, with the ions' part from the harmonic modes at Γ. One soft mode can dominate that part in a cell.", "known_error": "These weren't themselves checked against measurements. In 356 oxide cells both constants were a median 2% above those of a method in VASP, whose static constant erred by about 25% against measured oxides. That one was 1.6 to 1.8 times too high for five of nine films with much La or Zr, and only 0.4 to 0.6 of the four highest measured constants, those of Nb₂O₅, SrTa₂O₆, LaLuO₃ and a bismuth borate.", "electronic_dielectric_constant": 4.19, "static_dielectric_constant": 17.4, "mean_born_charges_e": {"Hf": 5.02, "Lu": 3.86, "O": -2.44, "Ta": 5.92}}, "run_times": ["r²SCAN+rVV10 relaxation, perturbation theory with a field and Allen–Feldman sums in our DFT code (99 atoms): 687 s on 16 vCPUs (AMD EPYC)."]}